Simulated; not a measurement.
{"formula": "W2MoSe4S2", "space_group": "P3m1", "property": "Bader charges", "method": {"name": "r²SCAN+rVV10, with Bader's analysis of the density", "program": "our DFT code", "known_error": "In our tests on over 100 crystals, our DFT code's and VASP's mean charges of an element differed by 0.01 e in the median, and by about 0.3 e at most, in perchlorates, where our DFT code's match a calculation with all the electrons."}, "notes": ["Sites are numbered by element in the order of the structure's list, and are given only where an element's atoms differ by 0.05 e or more.", "A Bader charge is not an oxidation state: in a salt it's usually smaller, and in an alloy it also counts how the atoms share the space.", "Our own script averages the atoms' charges, and gives any maximum of the density on a bond between two like atoms of a non-metal or metalloid to those atoms.", "The values leave out spin–orbit coupling.", "The remaining notes are on the crystal's structure and ground state.", "With spin–orbit coupling a gap in r²SCAN+rVV10 is usually too narrow, so it needn't be nearer the real one than the gap without."], "caution": "The crystal's structure or ground state is in some doubt; see the notes after the results.", "structure": {"cell": {"a": 3.254, "c": 19.983}, "sites": [["W", "1a", 0, 0, 0], ["W", "1a", 0, 0, 0.3498], ["Mo", "1b", "1/3", "2/3", 0.6695], ["Se", "1a", 0, 0, 0.5856], ["Se", "1a", 0, 0, 0.7533], ["Se", "1b", "1/3", "2/3", 0.0842], ["Se", "1b", "1/3", "2/3", 0.9158], ["S", "1b", "1/3", "2/3", 0.273], ["S", "1b", "1/3", "2/3", 0.4266]], "relaxed_in": "r²SCAN+rVV10", "starting_structure": "a calculated one from the Alexandria database"}, "values": {"mean_charges_e": {"W": 1.32, "Mo": 1.04, "Se": -0.55, "S": -0.75}, "charges_of_unlike_sites_e": {"W1": 1.16, "W2": 1.48, "Se1": -0.51, "Se2": -0.52, "Se3": -0.57, "Se4": -0.58}, "mean_basin_volumes_Å3": {"W": 13.6, "Mo": 13.6, "Se": 24.1, "S": 23.0}}, "ground_state": {"method": "r²SCAN+rVV10", "program": "our DFT code", "energy_above_hull_meV_per_atom": 21, "magnetic_order": "none"}, "notes_on_the_results": {"notes": ["The remaining notes are on the crystal's structure and ground state.", "At its size, the gap in r²SCAN+rVV10 is typically 20 to 40% too narrow, by our tests, and can be under half the real one."]}, "run_times": {"this_property": ["Our DFT code, r²SCAN+rVV10 single point with Bader charges (9 atoms, 288 k-points): 38 s on 4 vCPUs (AMD EPYC)."]}}